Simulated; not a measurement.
{"conductor": "Mo3Si (A15)", "space_group": "Pm-3n (223)", "shape": "a free-standing wire along [100]", "atoms_in_the_bare_cut's_repeat": "Mo4Si2", "nominal_diameter_nm_at_r²SCAN's_lattice": 0.48, "series": ["The wires of Mo3Si (A15) along [100]"], "about": "The ballistic conductance counts the channels that are open along the current, with the atoms at rest. It's the most that this perfect periodic structure could pass, with ideal contacts, and isn't a resistivity: a real line conducts far less once it's longer than a mean free path, and roughness can scatter its surface's states most.", "method": "Plane-wave PAW DFT in VASP, in r²SCAN, PBEsol, RPBE and PBEsol+SOC, at 450 eV, with the datasets Si and Mo_pv, about 11 Å of vacuum and no dipole correction. The structure is r²SCAN's, and in PBEsol and RPBE it's scaled evenly to that method's own bulk volume, without being relaxed again. PBEsol+SOC adds spin–orbit coupling to PBEsol's converged potential, without further self-consistency. The self-consistent run, which gives the work function, has a Gaussian smearing of 0.06 eV, and k-points that span 60 Å or more. In its fixed potential we took the bands and their slopes at 61 k-points in r²SCAN, on a mesh that is 7 times as fine near the Fermi level. Our own script then continued each level linearly across its cell of that mesh, found the chemical potential at 300 K, and averaged the number of open channels over the electrons' energies. The bulk's values are calculated likewise, along the same direction. The nominal diameter and cross-section are those of a cylinder that holds the conductor's atoms at the bulk's mean volume for an atom. The excess energy is at 0 K, over as much of the bulk crystal as its atoms make, with the rest as diamond Si. That is a lower bound, as the conductor may form a richer compound before it can stand beside that element. 1 fΩ m² is 10⁻¹⁵ Ω m², and one quantum is 77.5 µS.", "structure_found_by": "Of the round cuts of about this diameter through the crystal, we took the one that breaks the fewest bonds for its girth and keeps near the formula, by a count of bonds and not by DFT. It keeps r²SCAN's bulk lattice along its axis, in the shortest repeat. PBEsol relaxed all its atoms, both as cut and from a shaken start with no symmetry. The shaken one ended no lower, to within 4 meV, so r²SCAN then relaxed the other. Longer repeats and other packings weren't searched, so it needn't be the lowest form, and a real wire might reconstruct or break up. r²SCAN's relaxation has 0.1 eV of smearing, and k-points that span 80 Å or more. With those it also tried a start with parallel moments and one with mixed signs. No moment of 0.1 μB stayed that lowers the cell by 3 meV, so the final runs start with no spin. r²SCAN was also searched again with its final run's settings, from parallel and mixed moments, and the lowest settled state is taken if it's over 3 meV lower, in that method alone and with no further relaxation.", "tests": "Our sums gave free electrons' exact conductance within 1% in one, two and three dimensions, but they can miscount at a node or a small gap, usually upwards, unless the mesh there is very fine. Several metals' bulk conductances are within about 1% of those that a second code, our DFT code, gave by another method, and CoSi's and CuAl2's within 3%. A finer mesh moved most tested bulks' by at most about 1%. In six wires, of Cu, Ru, Mo, NiAl, CoSi and NbAs, a cutoff of 600 eV, 5 Å more vacuum or denser k-points in the self-consistent run moved r²SCAN's conductance by at most 1.3%, its excess energy by 0.2% and its work function by 0.09 eV (2%). Two other settings matter more. ", "lab_check": "The conductance hasn't been checked against measurements. The work functions missed our check, on 24 clean faces of ten elements, in films of 1.5 nm or more, against Derry, Kern and Worth's recommended values (as arXiv:1902.07811 quotes them). On average r²SCAN's were 0.28 eV (5.9%) off, PBEsol's 0.20 eV (4.2%) and RPBE's 0.41 eV (8.7%), mostly too low, where our mark was 5%. Their changes between faces were 38 to 43% off, against a mark of 35%, though about 89% had the right sign.", "doubts": ["Some of these results are doubtful; see the notes after them."], "results": {"r²SCAN": {"ballistic_conductance_along": {"[100]": {"in_quanta_of_2e2_over_h": 0.0138, "per_area_of_the_cross_section_per_fOhm_m2": 0.006, "the_bulk's_per_fOhm_m2": 0.826, "over_the_bulk's": 0.0073, "quanta_with_the_chemical_potential_shifted_by_eV": {"-0.2": 3.15, "-0.1": 0.293, "+0.1": 0.298, "+0.2": 1.97}, "conductivity_over_the_bulk's_if_all_states_had_one_lifetime": 0.004}}, "gap_eV": 0.31, "density_of_states_at_the_chemical_potential_per_eV_and_atom_of_the_conductor": 0.0067, "the_bulk's_density_of_states": 0.44, "work_function_eV": 4.38, "excess_energy_eV_per_atom": 1.814, "excess_energy_per_nominal_surface_J_m2": 2.38}, "PBEsol": {"lengths_scaled_by": 0.9942, "ballistic_conductance_along": {"[100]": {"in_quanta_of_2e2_over_h": 0.0367, "per_area_of_the_cross_section_per_fOhm_m2": 0.0161, "the_bulk's_per_fOhm_m2": 0.81, "over_the_bulk's": 0.0198, "quanta_with_the_chemical_potential_shifted_by_eV": {"-0.2": 3.46, "-0.1": 0.649, "+0.1": 0.655, "+0.2": 2.47}, "conductivity_over_the_bulk's_if_all_states_had_one_lifetime": 0.0109}}, "gap_eV": 0.25, "density_of_states_at_the_chemical_potential_per_eV_and_atom_of_the_conductor": 0.0186, "the_bulk's_density_of_states": 0.448, "work_function_eV": 4.41, "excess_energy_eV_per_atom": 1.927, "excess_energy_per_nominal_surface_J_m2": 2.55}, "RPBE": {"lengths_scaled_by": 1.0074, "ballistic_conductance_along": {"[100]": {"in_quanta_of_2e2_over_h": 0.0319, "per_area_of_the_cross_section_per_fOhm_m2": 0.0136, "the_bulk's_per_fOhm_m2": 0.804, "over_the_bulk's": 0.0169, "quanta_with_the_chemical_potential_shifted_by_eV": {"-0.2": 3.51, "-0.1": 0.595, "+0.1": 0.587, "+0.2": 2.36}, "conductivity_over_the_bulk's_if_all_states_had_one_lifetime": 0.0093}}, "gap_eV": 0.26, "density_of_states_at_the_chemical_potential_per_eV_and_atom_of_the_conductor": 0.0166, "the_bulk's_density_of_states": 0.475, "work_function_eV": 4.24, "excess_energy_eV_per_atom": 1.56, "excess_energy_per_nominal_surface_J_m2": 2.01}, "PBEsol+SOC": {"lengths_scaled_by": 0.9942, "ballistic_conductance_along": {"[100]": {"in_quanta_of_2e2_over_h": 0.0428, "per_area_of_the_cross_section_per_fOhm_m2": 0.0187, "the_bulk's_per_fOhm_m2": 0.805, "over_the_bulk's": 0.0232, "quanta_with_the_chemical_potential_shifted_by_eV": {"-0.2": 3.1, "-0.1": 0.643, "+0.1": 0.699, "+0.2": 2.46}, "conductivity_over_the_bulk's_if_all_states_had_one_lifetime": 0.0126}}, "gap_eV": 0.22, "density_of_states_at_the_chemical_potential_per_eV_and_atom_of_the_conductor": 0.0218, "the_bulk's_density_of_states": 0.446}}, "agreement_on_the_conductance_per_area": {"[100]": {"range_across_methods_as_percent_of_their_mean": 94, "it_is": "below the bulk's in every method"}}, "inside_the_wire": {"about": "In r²SCAN.", "a_bond_joins_atoms_of_the_ideal_cut_within_A": 3.28, "percent_of_the_bulk's_bonds_lost": 55, "mean_change_in_a_bond's_length_percent": -4.9, "widest_distance_across_between_nuclei_A": 2.9, "percent_of_atoms_that_lost_a_bond": 100}, "structure_in_r²SCAN": {"repeat_A": [[4.8891, 0.0, 0.0]], "currents'_directions": {"[100]": [1.0, 0.0, 0.0]}, "atoms_A": [["Mo", 2.445, 2.774, 6.186], ["Mo", 0.0, 4.196, 7.608], ["Si", 0.0, 2.145, 6.19], ["Mo", 0.0, 4.496, 5.384], ["Mo", 2.444, 4.997, 5.885], ["Si", 2.445, 4.192, 8.237]]}, "notes_on_the_results": {"doubts": ["In r²SCAN, PBEsol, RPBE and PBEsol+SOC it has a gap, so only thermal carriers conduct, and their number is very unsure, as these functionals usually underestimate gaps. The work function is then counted from within that gap."]}, "run_times": ["r²SCAN relaxation of a bulk crystal, in VASP, 4 runs (2 to 8 atoms): 14 to 105 s each on 16 vCPUs (AMD EPYC, Intel Xeon).", "r²SCAN bands of a bulk crystal, in VASP (8 atoms): 217 s on 32 vCPUs (Intel Xeon).", "PBEsol relaxation of a bulk crystal, in VASP, 4 runs (2 to 8 atoms): 5 to 57 s each on 16 vCPUs (AMD EPYC, Intel Xeon).", "PBEsol bands of a bulk crystal, in VASP (8 atoms): 180 s on 32 vCPUs (AMD EPYC).", "RPBE relaxation of a bulk crystal, in VASP, 4 runs (2 to 8 atoms): 10 to 67 s each on 16 vCPUs (AMD EPYC, Intel Xeon).", "RPBE bands of a bulk crystal, in VASP (8 atoms): 150 s on 32 vCPUs (AMD EPYC).", "PBEsol bands with spin–orbit coupling of a bulk crystal, in VASP (8 atoms): 660 s on 32 vCPUs (AMD EPYC).", "PBEsol relaxation of a wire, in VASP, 2 runs (6 atoms): 164 to 169 s each on 16 vCPUs (AMD EPYC, Intel Xeon).", "r²SCAN relaxation of a wire, in VASP (6 atoms): 232 s on 16 vCPUs (AMD EPYC).", "r²SCAN single point of a wire, in VASP, 4 runs (6 atoms): 120 to 433 s each on 16 vCPUs (AMD EPYC, Intel Xeon).", "r²SCAN bands of a wire, in VASP (6 atoms): 322 s on 16 vCPUs (AMD EPYC).", "r²SCAN single point of a bulk crystal, in VASP, 2 runs (2 to 8 atoms): 27 to 167 s each on 16 vCPUs (AMD EPYC).", "PBEsol bands of a wire, in VASP (6 atoms): 219 s on 16 vCPUs (AMD EPYC).", "PBEsol single point of a bulk crystal, in VASP, 2 runs (2 to 8 atoms): 9 to 95 s each on 16 vCPUs (AMD EPYC, Intel Xeon).", "RPBE bands of a wire, in VASP (6 atoms): 227 s on 16 vCPUs (AMD EPYC).", "RPBE single point of a bulk crystal, in VASP, 2 runs (2 to 8 atoms): 9 to 100 s each on 16 vCPUs (AMD EPYC).", "PBEsol bands with spin–orbit coupling of a wire, in VASP (6 atoms): 525 s on 16 vCPUs (AMD EPYC)."]}